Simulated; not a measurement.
{"formula": "BaIr2Ge2", "space_group": "Fddd", "property": "orbital make-up of the electronic states", "method": {"name": "r²SCAN, with Löwdin's projections of the states", "program": "our DFT code", "known_error": "In our tests on 61 crystals, our DFT code and VASP agreed within 0.05 eV on a centre and 1 point on a share nine times in ten, but another choice of orbitals often changes a share by 10 to 60% of itself, and typically moves a centre by 0.1 eV, or by 0.3 for an early metal's d and 0.7 for a metal's p."}, "notes": ["Our DFT code projects the states on free atoms' orbitals, made orthogonal by Löwdin's method, and our own script averages over energy, so counts and shares are approximate.", "A shell's centre is the mean energy of the middle 80% of its filled states, over all its element's atoms, and its marks are the means around their 10% and 90% points. Its count includes its share of the bonds, so a formally empty shell has one too.", "Energies are from the Fermi level, and states are counted down to −12 eV, or −17 for Ba 5p, Ge 4s and Ge 4p. A shell may have gaps between its marks, so its centre is a mean and needn't be a level. Weight in a distant band can pull a mark far out, and the centre too.", "Densities of states are of both spins, and are converged to about 5%, except beside narrow peaks and in dips. Those at the Fermi level are averaged over about 0.1 eV, so beside a steep edge they take in its tail.", "The rest of the states lies in shells that aren't named, such as most elements' outer s, or in no orbital, as between the atoms. Most metals' empty p shells aren't projected on, so their neighbours' counts and shares take in part of that weight.", "The empty d shell of Ba is projected on for the shares, and not for the counts.", "The d shell of Ba is wide enough to take in part of the neighbours' states, so its weight at the Fermi level can be too high.", "These states are calculated without spin–orbit coupling, which would split Ba 5p and Ir 5d."], "values": {"filled_shells": {"Ba 5p": {"electrons_per_atom": 6.0, "centre_eV": -13.78, "lower_mark_eV": -14.0, "upper_mark_eV": -12.8}, "Ir 5d": {"electrons_per_atom": 8.2, "centre_eV": -3.39, "lower_mark_eV": -5.7, "upper_mark_eV": -1.8}, "Ge 4s": {"electrons_per_atom": 1.5, "centre_eV": -9.61, "lower_mark_eV": -11.0, "upper_mark_eV": -4.3}, "Ge 4p": {"electrons_per_atom": 3.0, "centre_eV": -4.08, "lower_mark_eV": -6.8, "upper_mark_eV": -1.3}}, "states_at_the_fermi_level_per_eV_per_atom": 0.41, "mean_states_per_eV_per_atom_in_ranges_from_the_fermi_level": {"−1.5 to 0 eV": 0.3, "−0.3 to 0 eV": 0.28, "0 to 0.3 eV": 0.63, "0 to 1.5 eV": 0.61}, "shares_at_the_fermi_level_percent": {"Ir 5d": 51, "Ge 4p": 22, "Ba 5d": 15, "Ge 4s": 3, "the rest": 9}, "states_at_the_fermi_level_per_eV_per_atom_of_its_element": {"Ba 5d": 0.31, "Ir 5d": 0.52, "Ge 4s": 0.033, "Ge 4p": 0.22}}, "structure": {"origin_choice": 2, "cell": {"a": 6.454, "b": 10.559, "c": 12.738}, "sites": [["Ba", "8a", 0.125, 0.125, 0.125], ["Ir", "16g", 0.125, 0.125, 0.5061], ["Ge", "16f", 0.125, 0.4425, 0.125]], "relaxed_in": "r²SCAN", "starting_structure": "a calculated one from the Alexandria database"}, "ground_state": {"method": "r²SCAN", "program": "our DFT code", "energy_above_hull_meV_per_atom": 44, "magnetic_order": "none"}, "notes_on_the_results": {"notes": ["Within 1.5 eV of the Fermi level the density of states, per eV and atom and averaged over about 0.1 eV, is highest (0.94) at +0.40 eV. It stays above half of that from +0.03 to +1.13 eV. Within 1.5 eV of the Fermi level it is lowest (0.11) at −1.30 eV.", "The remaining notes are on the crystal's structure and ground state.", "The crystal lies 44 meV per atom above another structure of this formula, one built by analogy with a form of BaIr₂Si₂, in space group P2_1/c."]}, "run_times": {"this_property": ["Our DFT code, r²SCAN single point with density of states, 2 runs (10 atoms, 7×7×7 k-mesh, 13×13×13 k-mesh for the density of states): 21 to 45 s each on 16 vCPUs.", "Of these, the runs added for the analysis of the shells (methods run: r²SCAN) used 5.6 vCPU-minutes.", "Of these, the runs added for the analysis of the Fermi level (methods run: r²SCAN) used 12 vCPU-minutes.", "A calculation may also rest on runs that weren't added for it."]}}